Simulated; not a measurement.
{"formula": "Sb(HF2)F4", "space_group": "C2/m", "property": "relaxed structure and formation energy", "method": {"name": "r²SCAN+rVV10", "program": "dft", "known_error": "On molecular and organic crystals with hydrogen in our tests, none with a Hubbard U, it put 14 formation energies 0.1 eV per atom below their measured enthalpies, and made volumes 5% too small, on average. Its competing phases and elements may have used any of our builds. Put on one zero, their energies agreed within 0.13 meV per atom in nine of ten, but about one magnetic run in fifty ended in another state."}, "notes": ["The values with spin–orbit coupling rest on a further run, with no atom moved. All the others leave it out.", "The hull is built from a list of measured and predicted phases of these elements, in the same method. Most of those were relaxed by a learned potential and then loosely by DFT, which in a few left the potential's cell as it was.", "A label such as F1 counts that element's sites, in the structure's order.", "The formation energy is relative to rhombohedral Sb, H₂ molecules and F₂ molecules.", "Our list of phases has no other structure of this formula, so none was compared.", "The gap of a halide in r²SCAN+rVV10 is typically 25 to 35% too narrow, by our tests."], "values": {"formation_energy_eV_per_atom": -2.243, "energy_above_hull_meV_per_atom": 9, "cohesive_energy_eV_per_atom": 3.55, "band_gap_eV": 5.25, "gap_is_direct": false, "least_direct_gap_eV": 5.53, "density_g_per_cm3": 3.86, "volume_Å3_per_atom": 12.73, "magnetic_order": "none", "formation_energy_with_spin_orbit_eV_per_atom": -2.238, "band_gap_with_spin_orbit_eV": 5.26, "least_direct_gap_with_spin_orbit_eV": 5.54, "dimensions_of_bonding": 1, "is_polar": false, "nearest_neighbours_Å": {"H–F": 1.14, "Sb–F": 1.86}, "neighbours": {"Sb": "6 F (4 at 1.86 and 2 at 2.00 Å) [SbF₆ octahedron]", "H": "2 F at 1.14 Å (180° apart)", "F1": "1 H at 1.14 Å and 1 Sb at 2.00 Å", "F2": "1 Sb at 1.86 Å"}, "lowest_mixture_of_other_formulas": [{"formula": "SbF5", "space_group": "I4/m", "share_of_atoms": 0.643, "formation_energy_eV_per_atom": -2.438, "structure_is_by_analogy": true}, {"formula": "SbH7F12", "space_group": "C2/m", "share_of_atoms": 0.357, "formation_energy_eV_per_atom": -1.918, "structure_is_from": "the Materials Project"}], "energy_above_that_mixture_meV_per_atom": 9}, "structure": {"cell": {"a": 5.09, "b": 8.345, "c": 5.275, "beta": 114.62}, "sites": [["Sb", "2a", 0, 0, 0], ["H", "2d", 0, 0.5, 0.5], ["F", "4i", 0.4188, 0, 0.2628], ["F", "8j", 0.0671, 0.156, 0.7818]], "relaxed_in": "r²SCAN+rVV10", "before_relaxation": {"source": "a calculated one from the Alexandria database", "space_group": "C2/m", "cell": {"a": 5.107, "b": 8.896, "c": 5.108, "beta": 108.99}, "sites": [["Sb", "2a", 0, 0, 0], ["H", "2d", 0, 0.5, 0.5], ["F", "4i", 0.396, 0, 0.263], ["F", "8j", 0.0968, 0.1488, 0.7852]]}}, "notes_on_the_results": {"notes": ["DFT reaches this structure both by itself and after a learned potential has taken the relaxation's first steps. No distortion of lower symmetry was looked for, except any that an order of spins or orbitals brings, so the crystal may be unstable against one.", "The strongest bonds, judged by their lengths, form chains, and the shortest contact between those is F–F at 2.76 Å.", "No moments survive from a start with parallel spins.", "The band gap is indirect, from the zone-boundary point k = (0, 1, 0) to Γ. The least direct gap lies at Γ. Here k is in the reciprocal axes of the conventional cell."]}, "run_times": {"relaxation_and_ground_state": ["r²SCAN+rVV10 single point, 3 runs (8 atoms): from 5 s (84 k-points, spin-polarised) to 6 s (63 k-points) on 4 vCPUs, summing to 16 s.", "r²SCAN+rVV10 relaxation, 3 runs (8 atoms): from 5 s (63 k-points, 2 steps) to 18 s (84 k-points, 10 steps) on 4 vCPUs (AMD EPYC), summing to 39 s.", "r²SCAN+rVV10 relaxation (8 atoms, 360 k-points, 2 steps): 7 s on 16 vCPUs (AMD EPYC).", "r²SCAN+rVV10 single point with band energies, 2 runs (8 atoms, 100 k-points): 7 s (bands at 150 k-points) and 7 s (bands at 10 k-points) on 4 vCPUs.", "r²SCAN+rVV10+SOC single point with band energies (8 atoms, 63 k-points, bands at 12 k-points): 6 s on 16 vCPUs (Intel Xeon).", "Together these used 8.1 vCPU-minutes."]}}